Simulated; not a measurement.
{"material": "amorphous SiO₂/largely crystalline HfO₂ with an oxide layer of 50% Dy and 50% La", "family": "dipole layers between amorphous silica and largely crystalline hafnia", "design": {"dopant": "La", "codopant": "Dy", "share": 50}, "added_cations_1e14_per_cm2": {"Dy": 3.63, "La": 3.63}, "method": "Learned potentials made this structure. NEP89 quenched the two films, and PET-MAD relaxed them, and then, with every mass set to 25 u, melted the middle of the stack at 5000 K, held it at 3200 K for 4.5 ps, cooled it to 1400 K in 9 ps and then to 100 K, and relaxed it. r²SCAN in our DFT code at 500 eV (PAW, Γ point, dipole correction) then relaxed it for up to 12 steps, towards 0.12 eV/Å. Atoms tagged 0 stayed where the potentials put them, and those tagged 2 moved as one body. The undoped stacks' and crystalline oxides' values were calculated beforehand in our DFT code, with the same PAW files. A threshold shift is the vacuum step of a blank, which is the same stack with a layer of HfO₂, less this stack's. The learned potential is poor for open 4f shells, so it melted Y in place of Dy, and only the DFT relaxation tells the two apart. There Dy is trivalent, with its 4f electrons held in the core, so their levels are left out of the gap.", "check_against_measurements": "This method missed its check: for six elements, differences between mean shifts were 0.32 V off, where 0.25 was allowed and predicting no change gives 0.44. That supports a large change's direction, and not its size. The other quantities are unchecked. Measured with Dy alone, in other stacks: about −0.25 V from a 1 nm cap, of which an unknown share reached the interface (Van Elshocht et al., Journal of Vacuum Science and Technology B 27, 209, 2009).", "limits": "There is no silicon channel, gate metal or fixed charge, and the layer was put at the interface by hand. The potentials have no explicit long-range electrostatics. PET-MAD's energies favour large dipoles more than r²SCAN's do, so it probably exaggerates differences between layers. The slab's free faces can set its gap. The melt's height is fixed by an assumed volume for each oxide, which the added thickness mostly repeats.", "note": "This is one small glass. Its step scatters from glass to glass by 0.6 to 1.2 V, depending on the layer, so only the mean of many is a prediction. A state's shares are as our DFT code divides it among the atoms, and another division would give other shares.", "caution": "Some of these results are doubtful; see the notes after them.", "zero_of_the_shifts": "The blank only adds HfO₂ to HfO₂, which should shift nothing, yet its vacuum step lies 0.26 ± 0.05 V from that of the stack with no layer, for an unknown cause. So the zero of these shifts is unsure by about that much, and those from the blank were mostly more negative than the measured ones.", "threshold_shift_of_all_cells_V": {"mean": -0.479, "standard_error": 0.073, "cells": 128, "mean_from_the_stack_with_no_layer": -0.215}, "r2SCAN": {"vacuum_step_hafnia_less_silica_eV": -2.082, "slab_gap_eV": 4.114, "highest_filled_state_shares": {"O": 0.95, "Si": 0.03, "Hf": 0.0, "La": 0.01, "Dy": 0.0}, "lowest_empty_state_shares": {"O": 0.39, "Si": 0.0, "Hf": 0.61, "La": 0.0, "Dy": 0.0}, "threshold_shift_V": 0.581, "largest_force_left_eV_per_angstrom": 0.106, "dopants": {"Dy": {"effective_coordination_number": 5.5, "oxygen_bond_angstrom": 2.258, "share_of_its_oxygens_on_Si": 0.39, "share_of_its_oxygens_on_Hf": 0.56}, "La": {"effective_coordination_number": 4.51, "oxygen_bond_angstrom": 2.385, "share_of_its_oxygens_on_Si": 0.42, "share_of_its_oxygens_on_Hf": 0.47}}, "Si_O_Si_bridges": 42, "oxygens_on_one_Si": 12, "O_O_bonds": 0}, "structure_from_the_learned_potentials": {"cell_angstrom": [10.5, 10.5, 29.0], "elements": "O Si O O O O Si O O O Si O O O Si O O Si O Si O Si O O O Si O Si Si O Si Si O O O O Si O O O O O Si O O O O O Si Si Si Si O O O O O O O O Si O O Si Si Si O O Si O Si O O Hf O Hf Hf Hf Hf O Hf O Hf Hf O O Hf O Hf O Hf O Hf O O Hf O O O Hf O Hf O O O O O O O O O O Hf O O O O O O O O O O O Hf Hf Hf O Hf O O Hf O O O O Hf O Hf O Hf O O O O La Dy O O O La O O O Dy Dy La O La O O O O Dy", "tags": "01010000100110100100010101110100001000111101111011010101101111101001001111221122122112121211222211111221222112212122211112221221111212111222212111111111111111111111", "positions_angstrom": [[2.121, 7.28, 5.035], [6.462, 9.289, 9.612], [10.264, 1.556, 7.77], [4.64, 4.576, 15.752], [2.691, 8.242, 7.525], [8.355, 8.876, 6.59], [4.831, 10.38, 5.919], [0.05, 10.174, 5.809], [4.975, 1.429, 11.75], [6.27, 8.581, 8.158], [0.687, 0.964, 6.546], [3.0, 10.364, 12.098], [1.158, 2.495, 9.874], [10.127, 7.461, 5.406], [0.792, 6.524, 11.019], [0.096, 8.623, 7.822], [5.405, 4.219, 6.185], [5.909, 5.007, 9.812], [1.073, 3.748, 7.375], [0.381, 2.865, 8.529], [3.674, 9.359, 5.34], [8.977, 4.401, 10.277], [3.021, 3.514, 5.512], [7.632, 8.551, 10.523], [0.8, 4.905, 5.051], [4.004, 5.767, 14.784], [4.92, 6.308, 13.6], [8.6, 10.274, 13.891], [0.868, 6.426, 5.619], [5.629, 3.891, 12.762], [1.425, 3.586, 5.8], [3.498, 0.993, 8.142], [4.831, 1.484, 5.445], [4.603, 10.494, 7.511], [7.51, 4.911, 9.778], [6.742, 6.724, 6.428], [9.913, 8.779, 6.36], [4.023, 2.496, 7.744], [3.355, 0.827, 9.711], [0.745, 3.66, 13.1], [7.232, 0.252, 9.811], [9.901, 5.709, 10.802], [6.857, 8.356, 6.672], [3.183, 3.27, 12.106], [1.948, 5.538, 11.622], [9.609, 3.797, 8.943], [5.55, 5.961, 11.091], [1.055, 6.288, 7.238], [2.124, 4.37, 12.724], [0.269, 7.816, 13.757], [1.317, 7.613, 8.128], [8.233, 10.061, 10.973], [0.813, 2.128, 5.397], [0.538, 7.625, 12.175], [2.126, 0.716, 7.289], [2.483, 1.652, 17.934], [7.604, 1.638, 16.978], [6.137, 9.443, 5.676], [5.17, 3.587, 10.192], [1.369, 7.241, 9.693], [4.108, 0.186, 10.984], [8.929, 3.454, 11.566], [2.726, 4.949, 14.156], [5.452, 5.758, 6.798], [5.969, 5.552, 12.612], [3.242, 7.932, 6.007], [4.287, 6.706, 6.192], [5.048, 9.475, 10.443], [4.372, 2.923, 6.2], [5.309, 5.519, 8.405], [4.75, 3.051, 11.649], [9.765, 10.459, 10.937], [1.053, 1.836, 20.061], [7.916, 5.566, 18.605], [2.6, 3.244, 21.944], [4.35, 4.658, 22.43], [2.76, 3.031, 19.747], [9.727, 2.828, 19.866], [4.35, 9.905, 22.443], [6.104, 5.77, 22.149], [6.018, 8.557, 19.894], [9.599, 3.24, 21.948], [0.85, 4.656, 22.43], [2.584, 8.094, 19.842], [2.287, 1.691, 14.708], [2.6, 0.518, 22.147], [9.564, 8.115, 19.787], [4.349, 8.531, 23.915], [2.281, 8.508, 16.432], [7.846, 3.283, 23.902], [4.31, 0.449, 17.792], [1.606, 8.236, 14.567], [9.601, 1.989, 23.532], [2.599, 8.492, 21.96], [4.346, 3.286, 23.9], [0.851, 9.904, 22.443], [7.784, 1.893, 19.857], [0.81, 7.032, 20.005], [9.816, 1.333, 18.333], [0.814, 5.36, 18.283], [9.044, 9.207, 18.123], [7.852, 4.656, 22.433], [0.85, 6.09, 23.96], [7.824, 9.677, 20.328], [4.35, 0.847, 23.96], [6.097, 3.246, 21.946], [6.098, 8.493, 21.96], [0.908, 4.322, 20.093], [7.72, 7.135, 19.877], [0.851, 0.846, 23.961], [0.853, 3.284, 23.9], [6.055, 9.917, 18.283], [2.6, 7.237, 23.539], [4.398, 4.277, 20.35], [7.856, 6.09, 23.963], [9.6, 0.513, 22.152], [6.102, 0.518, 22.149], [3.709, 6.896, 15.877], [9.429, 4.115, 18.367], [4.599, 1.869, 19.347], [0.77, 9.557, 20.168], [9.601, 5.768, 22.145], [9.598, 8.489, 21.958], [4.35, 6.091, 23.959], [6.102, 3.139, 19.903], [7.849, 9.903, 22.445], [6.1, 1.994, 23.53], [2.149, 7.025, 17.902], [1.055, 0.291, 18.57], [7.766, 4.441, 20.347], [3.83, 9.732, 16.144], [2.601, 1.994, 23.529], [4.357, 9.586, 20.41], [2.599, 5.77, 22.144], [7.708, 10.285, 12.523], [2.797, 9.535, 18.426], [7.926, 0.37, 18.485], [7.85, 0.845, 23.965], [9.602, 7.236, 23.539], [0.85, 8.531, 23.915], [6.102, 7.239, 23.541], [4.481, 7.216, 19.466], [7.845, 8.53, 23.916], [6.81, 6.613, 17.254], [7.432, 5.867, 13.092], [3.946, 0.449, 14.191], [2.754, 3.189, 16.158], [8.326, 3.721, 15.153], [7.664, 9.874, 15.158], [0.836, 4.138, 16.625], [9.832, 2.26, 15.999], [6.272, 4.201, 18.146], [0.809, 9.839, 16.8], [10.034, 6.553, 14.474], [6.456, 3.204, 16.112], [9.194, 4.703, 13.397], [0.681, 1.456, 11.819], [9.648, 8.988, 13.929], [8.489, 7.928, 16.072], [9.523, 1.1, 13.985], [2.856, 4.385, 18.232], [4.723, 1.765, 16.299], [9.621, 6.642, 18.046], [4.54, 5.867, 17.764]]}, "structure_after_r2SCAN": {"cell_angstrom": [10.5, 10.5, 29.0], "elements": "O Si O O O O Si O O O Si O O O Si O O Si O Si O Si O O O Si O Si Si O Si Si O O O O Si O O O O O Si O O O O O Si Si Si Si O O O O O O O O Si O O Si Si Si O O Si O Si O O Hf O Hf Hf Hf Hf O Hf O Hf Hf O O Hf O Hf O Hf O Hf O O Hf O O O Hf O Hf O O O O O O O O O O Hf O O O O O O O O O O O Hf Hf Hf O Hf O O Hf O O O O Hf O Hf O Hf O O O O La Dy O O O La O O O Dy Dy La O La O O O O Dy", "tags": "01010000100110100100010101110100001000111101111011010101101111101001001111221122122112121211222211111221222112212122211112221221111212111222212111111111111111111111", "positions_angstrom": [[2.121, 7.28, 5.035], [6.425, 9.239, 9.626], [10.264, 1.556, 7.77], [4.741, 4.383, 15.61], [2.691, 8.242, 7.525], [8.355, 8.876, 6.59], [4.831, 10.38, 5.919], [0.05, 10.174, 5.809], [4.955, 1.329, 11.755], [6.27, 8.581, 8.158], [0.687, 0.964, 6.546], [2.906, 10.274, 11.986], [1.142, 2.508, 9.88], [10.127, 7.461, 5.406], [0.824, 6.447, 10.976], [0.096, 8.623, 7.822], [5.405, 4.219, 6.185], [5.908, 4.943, 9.78], [1.073, 3.748, 7.375], [0.381, 2.865, 8.529], [3.674, 9.359, 5.34], [8.979, 4.352, 10.247], [3.021, 3.514, 5.512], [7.566, 8.462, 10.536], [0.8, 4.905, 5.051], [4.095, 5.61, 14.71], [4.996, 6.218, 13.555], [8.67, 10.16, 13.898], [0.868, 6.426, 5.619], [5.704, 3.807, 12.708], [1.425, 3.586, 5.8], [3.498, 0.993, 8.142], [4.831, 1.484, 5.445], [4.603, 10.494, 7.511], [7.509, 4.864, 9.782], [6.742, 6.724, 6.428], [9.913, 8.779, 6.36], [4.023, 2.496, 7.744], [3.355, 0.853, 9.707], [0.779, 3.606, 13.044], [7.18, 0.194, 9.894], [9.925, 5.629, 10.804], [6.857, 8.356, 6.672], [3.233, 3.2, 12.077], [1.99, 5.467, 11.565], [9.59, 3.783, 8.897], [5.532, 5.889, 11.056], [1.055, 6.288, 7.238], [2.164, 4.299, 12.662], [0.37, 7.749, 13.688], [1.317, 7.613, 8.128], [8.182, 9.95, 11.016], [0.813, 2.128, 5.397], [0.574, 7.564, 12.107], [2.126, 0.716, 7.289], [2.605, 1.429, 17.767], [7.671, 1.487, 16.869], [6.137, 9.443, 5.676], [5.204, 3.5, 10.157], [1.386, 7.196, 9.674], [4.069, 0.127, 10.94], [8.954, 3.366, 11.516], [2.783, 4.858, 14.092], [5.452, 5.758, 6.798], [6.028, 5.472, 12.544], [3.242, 7.932, 6.007], [4.287, 6.706, 6.192], [4.982, 9.401, 10.409], [4.372, 2.923, 6.2], [5.309, 5.519, 8.405], [4.794, 2.964, 11.618], [9.71, 10.354, 10.951], [1.175, 1.551, 19.904], [8.043, 5.286, 18.454], [2.744, 2.91, 21.762], [4.494, 4.324, 22.248], [2.89, 2.744, 19.575], [9.84, 2.531, 19.688], [4.494, 9.571, 22.262], [6.248, 5.436, 21.968], [6.154, 8.284, 19.702], [9.742, 2.906, 21.766], [0.994, 4.321, 22.248], [2.704, 7.834, 19.669], [2.099, 1.575, 14.694], [2.743, 0.184, 21.966], [9.675, 7.836, 19.604], [4.492, 8.197, 23.733], [2.42, 8.266, 16.323], [7.99, 2.948, 23.721], [4.445, 0.222, 17.572], [1.765, 8.092, 14.436], [9.744, 1.655, 23.35], [2.743, 8.158, 21.778], [4.49, 2.952, 23.719], [0.995, 9.569, 22.262], [7.912, 1.576, 19.681], [0.928, 6.74, 19.875], [9.947, 1.059, 18.146], [0.943, 5.137, 18.185], [9.143, 8.922, 17.938], [7.996, 4.322, 22.252], [0.993, 5.756, 23.779], [7.97, 9.379, 20.137], [4.494, 0.513, 23.778], [6.241, 2.911, 21.764], [6.241, 8.159, 21.778], [1.033, 4.029, 19.952], [7.852, 6.829, 19.747], [0.994, 0.511, 23.78], [0.996, 2.95, 23.719], [6.165, 9.677, 18.106], [2.744, 6.903, 23.357], [4.548, 3.98, 20.169], [7.999, 5.755, 23.782], [9.744, 0.178, 21.97], [6.246, 0.184, 21.968], [3.85, 6.696, 15.852], [9.573, 3.83, 18.198], [4.733, 1.59, 19.162], [0.91, 9.265, 19.983], [9.745, 5.434, 21.964], [9.742, 8.155, 21.777], [4.494, 5.757, 23.777], [6.243, 2.829, 19.714], [7.992, 9.569, 22.264], [6.244, 1.66, 23.349], [2.252, 6.798, 17.799], [1.2, 0.034, 18.404], [7.916, 4.12, 20.162], [3.944, 9.506, 15.969], [2.745, 1.66, 23.348], [4.515, 9.302, 20.242], [2.742, 5.436, 21.963], [7.695, 10.116, 12.588], [2.964, 9.312, 18.272], [8.045, 0.108, 18.253], [7.994, 0.51, 23.783], [9.745, 6.902, 23.357], [0.994, 8.197, 23.733], [6.246, 6.905, 23.359], [4.598, 6.95, 19.341], [7.989, 8.196, 23.735], [6.878, 6.391, 17.196], [7.492, 5.81, 13.006], [3.723, 0.284, 14.072], [2.865, 3.044, 16.04], [8.436, 3.694, 15.109], [7.827, 9.718, 15.214], [0.975, 4.035, 16.47], [9.982, 2.202, 15.902], [6.384, 3.932, 17.972], [0.938, 9.558, 16.675], [10.116, 6.487, 14.392], [6.55, 2.996, 15.902], [9.251, 4.638, 13.321], [0.566, 1.434, 11.77], [9.795, 8.949, 13.884], [8.522, 7.679, 15.924], [9.493, 1.05, 13.92], [2.971, 4.143, 18.106], [4.773, 1.565, 16.073], [9.73, 6.374, 17.925], [4.694, 5.587, 17.683]]}, "notes_on_the_results": {"known_limit": "Where our DFT code holds a lanthanide's 4f shell in the core, it uses pslibrary's PAW files with an added f projector. That projector was set by agreement with VASP, so a repeat in VASP isn't wholly independent. "}, "run_times": ["melt and quench of 2 cells with the learned potential PET-MAD, 64 runs (164 atoms): 2,774 to 5,912 s each on 4 vCPUs (AMD EPYC, Intel Xeon).", "r²SCAN relaxation in our DFT code, 128 runs (164 atoms): 111 to 2,070 s each on 16 vCPUs (AMD EPYC, Intel Xeon).", "HSE06 single point in our DFT code, 4 runs (164 atoms): 469 to 1,177 s each on 16 vCPUs (AMD EPYC, Intel Xeon)."]}